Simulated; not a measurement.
{"fragment": "Co(iPr-dad)", "formula": "CoC8H16N2", "abbreviations": {"iPr-dad": "1,4-diisopropyl-1,4-diazabutadiene, C8H16N2"}, "face": "CoSi₂(110)", "about": "Part of a network of reactions for the thermal atomic layer deposition of CoSi2 on itself. The slab was cut from the crystal at rev-vdW-DF2's lattice (a = 5.349 Å), and is 7.6 Å thick, with its lowest 60% of atoms held and Co and Si outermost. In rev-vdW-DF2 its surface energy is 16% above that of the lowest face that was tried, (111), at chemical potentials midway between those of the film's equilibria with its two neighbouring solids. In rev-vdW-DF2's tests of this slab with Cl, CO and an adatom, a finer k-mesh than the energies' moved an energy of adsorption by up to 0.03 eV (1.8%), a wider cell (where the site was the same) by 0.02 eV (1.3%), and more held layers by 0.03 eV (1.8%), where the percentages are of those energies' mean size.", "method": "Plane-wave PAW DFT. rev-vdW-DF2 made the structures and vibrations, from starts that learned potentials proposed, and r²SCAN+rVV10, optB88-vdW and RPBE are single points on those structures. optB88-vdW is close kin to rev-vdW-DF2, so their agreement shows little, and RPBE has no dispersion, so it binds large fragments too weakly. A star marks what is adsorbed. Each fragment is alone in its cell on a clean face, where a film that grows is crowded and rough. Energies are electronic, with no zero-point energy unless they say so. The slab is Co40Si80, with its lowest 72 atoms held, in a cell of 1.62 nm² by 25 Å, with a dipole correction. Its k-mesh is 2×2 shifted for structures and 2×2 shifted for energies, which are extrapolated from a Gaussian smearing of 0.2 eV. Each energy had a search for lower electronic states. rev-vdW-DF2's also tested for a magnet, and the other methods have spin only where it found one. Free molecules and solids were relaxed in rev-vdW-DF2 too, in cells and meshes of their own, and each method has one cutoff for them and the slab. Atoms count as bonded within 1.22 times the sum of their covalent radii plus 0.1 Å, and hollows of different stacking aren't told apart. Wavenumbers are with the slab held still, so by the reduced mass the stretch of a bond to one of its atoms is too low, by up to about half where that atom is much the lighter.", "search": "The learned potential PET-MAD relaxed 112 starts, which were made by docking it at random sites. It then tried 96 changes to the lowest. Another learned potential relaxed 144 more starts. DFT relaxed 5 of the proposed structures. Its state came from none of those searches' starts, but from a second search or a saddle's descent.", "known_errors": ["Against 9 binding energies of H, O and small molecules on Ru, Rh and Ir, derived from measurements, the mean absolute error was 0.33 eV (29% of the mean size) in rev-vdW-DF2, 0.49 (43%) in r²SCAN+rVV10, 0.33 (29%) in optB88-vdW and 0.29 (25%) in RPBE. In rev-vdW-DF2, all of them were too strong. RPBE's error is mostly that of NH₃ and two alkanes, which it binds too weakly or not at all. In rev-vdW-DF2, 7 differences between them of over 0.2 eV (0.61 on average) were 25% off, and 100% had the right sign. So rev-vdW-DF2 missed our pass mark (0.2 eV and 25%, with differences under 50% off and 85% right in sign). Trends between faces are barely tested. No measured case had a halogen, a precursor or a large ligand, or was on Mo or a compound.", "In all 26 whole reactions that were checked against tabulated enthalpies (of metal halides, carbonyls and RuO₄), all four methods put the way from the gaseous precursor to the film too far uphill, by a mean 1.6 to 1.9 eV a molecule (47% to 57% of the mean size). Their spread doesn't show this error, and how it's shared among the steps is unknown.", "A random 75 early fragments were searched again, about three times as hard and from another seed. In rev-vdW-DF2 that found a state over 0.1 eV lower (3% of a mean formation energy) in 6 of them, by at most 0.8 eV. The larger ones among them had had about 50 to 65 starts on PET-MAD, where later ones have 112."], "first_starts_that_became_something_else_on_PET-MAD": {"Co(CH3CH(CH3)NCHCNCH(CH3)CH3)* + H*": 4, "CoH(CH3CH(CH3)NCHCNCH(CH3)CH3)*": 2}, "formation_energy_eV": {"reaction": "Co(solid) + 8 CH4(g) + 2 NH3(g) → Co(iPr-dad)* + 11 H2(g)", "rev-vdW-DF2": 4.72, "r²SCAN+rVV10": 5.56, "optB88-vdW": 4.66, "RPBE": 8.16, "range": "3.50 eV, 61% of their mean size (0.90 eV without RPBE)", "signs": "agree"}, "in_rev-vdW-DF2": {"bonded": "Co to 4 Co and 6 Si; N to 1 Co; C to 1 Si; N to 1 Si", "bonds_to_the_slab_Å": {"Co1–Si(s)": [2.28, 2.32, 2.34, 2.4, 2.47, 2.73], "Co1–Co(s)": [2.53, 2.63, 2.69, 2.76], "N12–Co(s)": [1.98], "C15–Si(s)": [1.96], "N17–Si(s)": [1.87]}, "own_bonds_Å": {"C2–C6": 1.53, "C6–C8": 1.53, "C6–N12": 1.5, "N12–C13": 1.29, "C13–C15": 1.49, "Co1–N17": 2.05, "C15–N17": 1.49, "N17–C18": 1.5, "C18–C20": 1.53, "C18–C24": 1.52}, "bader_charge_e": -1.29, "bader_charges_e": {"Co1": -0.08, "C2": 0.02, "C6": 0.31, "C8": 0.02, "N12": -1.1, "C13": 0.61, "C15": -0.26, "N17": -1.25, "C18": 0.3, "C20": 0.01, "C24": 0.02}, "work_function_eV": {"clean": 5.1, "with_it": 4.09}, "d_band_centre_of_the_bonded_atoms_when_clean_eV": -1.3, "largest_move_of_a_slab_atom_Å": 0.24, "poses_and_their_eV_above_it_on_the_structures_mesh": [["Co to 4 Co and 6 Si; N to 1 Co; C to 1 Si; N to 1 Si", 0.0], ["Co to 4 Co and 6 Si; C to 1 Si; N to 1 Si", 0.27], ["Co to 4 Co and 6 Si; N to 1 Si; N to 1 Co and 1 Si", 0.37], ["Co to 4 Co and 6 Si; N to 1 Si (×2); C to 1 Co (×2)", 0.62], ["Co to 4 Co and 6 Si; N to 1 Co", 0.66]], "structure_Å": "Co1 0.00 0.00 -0.02; C2 -3.04 3.20 3.99; H3 -4.03 3.31 4.45; H4 -2.32 3.02 4.80; H5 -2.78 4.15 3.49; C6 -3.09 2.06 2.98; H7 -3.94 2.26 2.30; C8 -3.31 0.70 3.63; H9 -4.27 0.70 4.18; H10 -2.51 0.47 4.34; H11 -3.36 -0.11 2.88; N12 -1.90 1.99 2.08; C13 -0.73 2.19 2.60; H14 -0.65 2.44 3.67; C15 0.51 2.20 1.78; H16 1.27 2.85 2.25; N17 1.10 0.86 1.49; C18 1.57 0.03 2.65; H19 2.11 -0.81 2.17; C20 2.56 0.80 3.52; H21 3.38 1.22 2.91; H22 2.08 1.62 4.07; H23 3.00 0.12 4.26; C24 0.43 -0.57 3.47; H25 0.83 -1.34 4.13; H26 -0.07 0.19 4.09; H27 -0.33 -1.03 2.81; Co(s) -1.07 -1.32 -1.89; Co(s) 1.09 1.73 -1.76; Si(s) 1.15 -0.61 -1.96; Si(s) -1.14 1.01 -1.87; Co(s) -2.14 1.73 0.13; Co(s) 2.21 -1.41 -0.11; Si(s) -2.24 -0.61 0.01; Si(s) -0.03 2.72 -0.02; Si(s) 0.04 -2.28 -0.02; Si(s) 2.29 0.92 0.04"}, "run_times": ["a search for a fragment's poses with the learned potential PET-MAD (147 atoms): 2,204 s on 16 vCPUs (Intel Xeon).", "relaxations with a learned potential, and not DFT (147 atoms): 43 s on one shared H100.", "rev-vdW-DF2 relaxation of a slab, 6 runs (120 to 147 atoms): 55 to 1,010 s each on 16 vCPUs (AMD EPYC, Intel Xeon).", "rev-vdW-DF2 single point on a slab, with a search for lower electronic states, 3 runs (120 to 147 atoms): 35 to 497 s each on 16 vCPUs (AMD EPYC).", "r²SCAN+rVV10 single point on a slab, with a search for lower electronic states, 2 runs (120 to 147 atoms): 237 to 339 s each on 16 vCPUs (Intel Xeon).", "optB88-vdW single point on a slab, with a search for lower electronic states, 2 runs (120 to 147 atoms): 44 to 51 s each on 16 vCPUs (AMD EPYC).", "RPBE single point on a slab, with a search for lower electronic states, 2 runs (120 to 147 atoms): 92 to 143 s each on 16 vCPUs (Intel Xeon).", "rev-vdW-DF2 force constants of an adsorbate by finite differences in the DFT code, 5 runs (147 atoms): 936 to 2,411 s each on 16 vCPUs (AMD EPYC, Intel Xeon)."]}